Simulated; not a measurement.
{"formula": "Ag3InGa2Se6", "space_group": "I-4", "property": "lattice thermal conductivity", "of": {"temperature_K": 300}, "method": {"name": "the phonons' Boltzmann equation with three-phonon, four-phonon and isotope scattering, and wave-like tunnelling between branches, on forces from r²SCAN+rVV10", "program": "The DFT code, phono3py 4.13 and FourPhonon 1.3, with our own scripts for the force constants", "known_error": "In our test of r²SCAN near 300 K on 7 crystals with such strongly damped phonons, it was typically a factor of 1.4 from the measured value, and mostly too low."}, "notes": ["In and Ga are ordered here on sites with like surroundings, over which a real sample may mix them at random. The conductivity is the ordered model's. Scattering by disorder is left out, so the disordered alloy's may be several times lower, above all where it mixes unlike masses.", "The conductivity is a mean over directions, for the perfect lattice as it is at 0 K, whether or not that survives to this temperature.", "The force constants were fitted to the forces in 70 randomly displaced supercells, with Born charges found by perturbation theory with r²SCAN.", "The strongest bonds set the cubic forces' share, which says little of a loosely held atom.", "The carriers' medians are weighted by the heat that each mode carries, and that of the free path needn't be the product of the other two. These medians follow whichever modes still carry the heat, so more scattering can raise them.", "Branches are counted from the lowest at each wavevector.", "The phonons' mesh has 294 wavevectors, and a listed mode's share of the heat is that of all its equivalent wavevectors together. The modes nearest Γ also stand for the longer waves that the mesh misses, so their shares, and those of the lowest frequencies, depend on the mesh. The four-phonon rates are sampled at random, so the lifetime and share of a mode that is scattered mostly that way can be far off.", "Tunnelling between branches is in the conductivity, and is left out of the shares of the heat and of the medians.", "An element's sites are numbered in the order in which the structure lists them.", "Wavevectors q are in the reciprocal axes of the conventional cell.", "The remaining notes are on the crystal's structure and ground state.", "r²SCAN+rVV10 puts Cu's and Ag's filled d levels too high, so such a compound's gap is typically 0.6 to 1.1 eV too narrow, and can close."], "caution": "Some of these results are doubtful; see the notes after them.", "values": {"conductivity_W_per_m_K": 0.47, "conductivity_by_axis_W_per_m_K": {"a": 0.49, "b": 0.49, "c": 0.43}, "isotopically_pure_conductivity_W_per_m_K": 0.47, "conductivity_in_100_nm_grains_W_per_m_K": 0.45, "conductivity_by_axis_within_one_100_nm_grain_W_per_m_K": {"a": 0.47, "b": 0.47, "c": 0.4}, "frequency_below_which_heat_is_carried_in_100_nm_grains_cm-1": {"50%": 35, "90%": 95}, "percent_of_heat_by_the_lowest_three_branches_in_100_nm_grains": 25, "lattice_thermal_diffusivity_mm2_per_s": 0.3, "isochoric_heat_capacity_MJ_per_m3_K": 1.55, "heat_carriers": {"median_free_path_nm": 2.9, "median_speed_km_per_s": 1.2, "median_lifetime_ps": 2.8, "percent_of_heat_capacity_that_carries_half_the_heat": 2.3}, "frequency_below_which_heat_is_carried_cm-1": {"50%": 32, "90%": 93}, "percent_of_heat_by_frequency_cm-1": {"0 to 20": 23, "20 to 40": 37, "40 to 60": 13, "60 to 80": 6, "80 to 100": 13, "100 to 120": 3, "over 120": 5}, "percent_of_heat_by_branch": {"1": 12, "2": 9, "3": 7, "4": 3, "5": 2, "6": 2, "7 to 72": 66}, "modes_that_carry_the_most_heat": [{"branch": 10, "at": "q = (1/7, 0, 1/3)", "equivalent_wavevectors": 8, "frequency_cm-1": 31, "speed_km_per_s": 3.0, "lifetime_ps": 4.1, "percent_of_heat": 5.0}, {"branch": 3, "at": "q = (0, 0, 1/3)", "equivalent_wavevectors": 2, "frequency_cm-1": 11, "speed_km_per_s": 3.4, "lifetime_ps": 39, "percent_of_heat": 4.9}, {"branch": 9, "at": "q = (1/7, 0, 0)", "equivalent_wavevectors": 4, "frequency_cm-1": 28, "speed_km_per_s": 3.4, "lifetime_ps": 4.7, "percent_of_heat": 4.2}, {"branch": 2, "at": "q = (1/7, 0, 0)", "equivalent_wavevectors": 4, "frequency_cm-1": 15, "speed_km_per_s": 1.7, "lifetime_ps": 15, "percent_of_heat": 3.5}, {"branch": 1, "at": "q = (1/7, 0, 1/3)", "equivalent_wavevectors": 8, "frequency_cm-1": 11, "speed_km_per_s": 1.4, "lifetime_ps": 11, "percent_of_heat": 2.5}, {"branch": 1, "at": "q = (1/7, 0, 2/3)", "equivalent_wavevectors": 8, "frequency_cm-1": 12, "speed_km_per_s": 1.1, "lifetime_ps": 21, "percent_of_heat": 2.4}, {"branch": 9, "at": "q = (0, 0, 2/3)", "equivalent_wavevectors": 2, "frequency_cm-1": 22, "speed_km_per_s": 3.2, "lifetime_ps": 14, "percent_of_heat": 2.0}, {"branch": 11, "at": "q = (1/7, 0, 2/3)", "equivalent_wavevectors": 8, "frequency_cm-1": 37, "speed_km_per_s": 2.5, "lifetime_ps": 2.6, "percent_of_heat": 1.6}], "heat_capacity_weighted_anharmonic_linewidth_percent_of_frequency": 6.7, "cubic_forces_at_classical_thermal_displacements_percent_of_harmonic": 22, "four_phonon_percent_of_heat_carrying_phonons_scattering": 33, "tunnelling_percent_of_conductivity": 39}, "structure": {"cell": {"a": 6.027, "c": 33.686}, "sites": [["Ag", "2a", 0, 0, 0], ["Ag", "2c", 0, 0.5, 0.25], ["Ag", "4e", 0, 0, 0.3364], ["Ag", "4f", 0, 0.5, 0.5798], ["In", "4e", 0, 0, 0.166], ["Ga", "2b", 0, 0, 0.5], ["Ga", "2d", 0, 0.5, 0.75], ["Ga", "4f", 0, 0.5, 0.0804], ["Se", "8g", 0.2189, 0.2512, 0.46], ["Se", "8g", 0.229, 0.2606, 0.1204], ["Se", "8g", 0.2341, 0.2666, 0.7904]], "relaxed_in": "r²SCAN+rVV10", "starting_structure": "a calculated one from the Materials Project"}, "ground_state": {"method": "r²SCAN+rVV10", "program": "dft", "energy_above_hull_meV_per_atom": 1, "magnetic_order": "none"}, "notes_on_the_results": {"notes": ["The conductivity would be 43% higher without four-phonon scattering, and 2% lower in the relaxation-time approximation.", "Our own correction for the longest sound waves, which phono3py's mesh samples poorly, gives 4% of the conductivity.", "The grains' walls are taken to scatter every phonon. The conductivity in grains includes 0.19 W/(m K) of tunnelling, which was calculated again with the walls' scattering added to the modes' widths. The values by axis within one grain include tunnelling.", "Tunnelling isn't calculated again for the mean values without four-phonon scattering and with one isotope of each element, but is held at 0.19 W/(m K).", "By the fitted force constants, the lowest optical mode at Γ is 16 cm⁻¹, moving the atoms mostly perpendicular to c, with 66% of its kinetic energy on Ag (32% on Ag4 and 28% on Ag3) and 32% on Se (24% on Se2); and the lowest mode of the waves that double the cell, at the zone-boundary point q = (0, 0, 1), is 10 cm⁻¹, moving the atoms mostly perpendicular to c, with 51% of its kinetic energy on Ag (22% on Ag4 and 16% on Ag3) and 37% on Se (14% on Se3 and 13% on Se2). Under 40 cm⁻¹ the fit can be off by tens of cm⁻¹, and can hide a weak instability. A mode can be low because its atoms are heavy, so these shares needn't show which atom is held most loosely.", "At 300 K its phonons are strongly damped. Heat then also shifts their frequencies, which is left out, and can change the value by a third or more.", "A separate calculation of its harmonic spectrum, by frozen waves, found no imaginary mode at its own wavevectors."]}, "run_times": {"this_property": ["Drawing of randomly displaced supercells: 2 s on 4 vCPUs (AMD EPYC).", "r²SCAN+rVV10 single point, 60 runs: from 15 s (72 atoms, 3 k-points) to 2.2 min (120 atoms, 4 k-points) on 16 vCPUs, summing to 44 min.", "r²SCAN+rVV10 single point, 6 runs (120 atoms): from 3 s (2 k-points) to 5 s (8 k-points) on one H100 GPU, summing to 23 s.", "r²SCAN+rVV10 single point, 8 runs: from 47 s (96 atoms, 2 k-points) to 6.9 min (72 atoms, 12 k-points) on 4 vCPUs, summing to 18 min.", "r²SCAN DFPT permittivity and Born charges with their ground state (24 atoms, 72 k-points, further k-points of its own for the field's response): 13 s on one H100 GPU.", "phono3py and FourPhonon, phonon Boltzmann transport with three-phonon scattering and randomly sampled four-phonon processes, after a fit of force constants to given forces (24 atoms, 294 three-phonon q-points): 5.2 min on 16 vCPUs (AMD EPYC).", "Together these used 14 vCPU-hours and 36 s of an H100."]}}